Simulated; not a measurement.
{"formula": "Rh2FeGa", "space_group": "Fm-3m", "property": "magnetocrystalline anisotropy and orbital moments", "method": {"name": "r²SCAN with spin–orbit coupling, by second variation with a local stand-in for r²SCAN's exchange–correlation kernel in the spins' response", "program": "dft", "known_error": "We haven't tested its orbital moments against measurements."}, "notes": ["Orbital moments are means over a site's atoms, within atomic spheres, in second variation, and positive where parallel to the atom's spin.", "The finest k-mesh has 729 points, with 43 empty bands and a smearing of 0.1 eV.", "The remaining notes are on the crystal's structure and ground state.", "r²SCAN can give a metal moments that are too large, or that the real one lacks, and can choose the wrong order."], "values": {"anisotropy_constant_MJ_per_m3": null, "spin_magnetisation_T": 0.97, "orbital_moments_μB": {"spins along a": {"Rh": 0.025, "Fe": 0.051}}}, "structure": {"cell": {"a": 5.987}, "sites": [["Rh", "8c", 0.25, 0.25, 0.25], ["Fe", "4a", 0, 0, 0], ["Ga", "4b", 0.5, 0.5, 0.5]], "relaxed_in": "r²SCAN", "starting_structure": "a calculated one from the Open Quantum Materials Database"}, "ground_state": {"method": "r²SCAN", "program": "dft", "energy_above_hull_meV_per_atom": 0, "magnetic_order": "ferromagnetic"}, "notes_on_the_results": {"notes": ["Spin–orbit coupling is added to the collinear state by second variation. In r²SCAN the spin moments within atomic spheres are Rh 0.57, Fe 3.41 μB.", "The crystal and its order are cubic, so to second order in the coupling no direction is favoured. The fourth-order constant that is left isn't calculated. In a metal it is usually some hundredths of a MJ/m³, but can be much more where an atom has a large orbital moment."]}, "run_times": {"this_property": ["r²SCAN single point with force-theorem magnetic anisotropy (4 atoms, 9×9×9 k-mesh, spin-polarised): 20 s on 4 vCPUs (AMD EPYC)."]}}